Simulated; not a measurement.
{"material": "amorphous Be₀.₉Si₀.₁O₁.₁ on monolayer WS₂", "family": "amorphous insulators on monolayer channels", "design": {"channel": "WS2", "host": "Be", "guest": "Si", "share": 0.1, "nitrogen": 0}, "what": "one periodic stack of amorphous Be₀.₉Si₀.₁O₁.₁ and monolayer WS₂, with two interfaces", "formula": "Be68W12H8O88S24Si8", "method": "A stack is periodic, with one perfect trigonal prismatic sheet of 12 formula units between the two faces of a film of the insulator. The film was melted and quenched alone by the learned potential PET-MAD, with every mass set to 25 u, and four hydrogens on each face, which extra anions balance (two H₂O in an oxide). Restraints kept it within 21 Å, the anions apart, and each hydrogen on an anion near its face. That potential, with D3's dispersion, laid the sheet on the film and set the stack's height. Then r²SCAN+rVV10 relaxed its atoms for up to about eight steps at Γ, and r²SCAN at one other k-point lined up the sheet and the film's middle by the potentials at their atoms. The insulator's edges are medians over 6 cells of the glass alone, which PET-MAD quenched and r²SCAN relaxed. They are from PBE0 with 1/ε∞ of exact exchange, in one snapshot of PET-MAD's zero-point and 300 K vibrations. The sheet is cut from the 2H crystal, as r²SCAN+rVV10 relaxes that. Its edges are the free sheet's in HSE06, each moved as spin–orbit coupling moves r²SCAN's. The code is our DFT code, but for the crystal, the spin–orbit shifts and the glass's ε∞, which are VASP's.", "check_against_measurements": {"summary": "This method failed its check, against 20 barriers for holes by photoemission on MoS₂ and WS₂ of one or more layers. A change of insulator was 1.31 eV off (root mean square), where 0.5 was allowed and predicting no change gives 1.28. The values were 1.0 eV off, and the worst, one each of TiO₂ and ZnO, 2.5 eV. Three changes of channel on silica were 0.95 eV off, against 0.57. Six conduction edges by internal photoemission were from 0.4 eV too low to 1.4 eV too high. These figures are from before hydrogen was tethered to the anions in the melt. The channel's gap, which the barrier for electrons subtracts, is unchecked, as are the density, the permittivity and the bonds.", "properties": {}}, "caveats": ["The barriers rest on the dipoles of the film's faces, which the potential and the assumed amount of hydrogen set, and the standard errors leave that out. The potential feels no long-range field, and nothing keeps a film unpolarised. So a stack's barriers are for the film's middle, between faces whose own can differ by 2 eV. An insulator that is grown on a sheet may meet it quite differently, and its screening of the sheet's gap isn't included.", "A stack has a gap if r²SCAN gives it over 0.3 eV at its one k-point. The others are averaged in, and the mean is unsound if they are the majority.", "By our own rule, a cell is partly crystallised if its cations' strongest Bragg peak is over half a perfect crystal's. Glassy ones have 0.15 to 0.4 of it, and some lie between.", "The hybrid's gaps of these glasses can miss those of real films by about 2 eV either way. Silica's is 9.9 eV against a measured 8.9 (Afanas'ev and Stesmans, 2000).", "The quick quench leaves defects in some films, such as molecules of water, or silicon with under four anions."], "this_stack": {"electron_barrier_ev": 3.242, "hole_barrier_ev": 3.152, "r2scan_gap_at_one_k_point_ev": 2.452}, "mean_of_all_stacks": {"electron_barrier_ev": 3.267, "hole_barrier_ev": 3.126, "percent_with_a_gap": 100.0}, "partly_crystallised": false, "strongest_bragg_peak_of_the_cations": 0.2, "closest_pair_across_without_hydrogen": {"atoms": "S–Be", "angstrom": 2.71}, "hydrogens_on_no_anion": 0, "oxygens_with_two_or_more_hydrogens": 0, "silicons_with_under_four_anions": 0, "quench_ps": 15.3, "structure_from_learned_potential": {"lattice_angstrom": [[10.97, 0.0, 0.0], [-5.485, 9.5, 0.0], [0.0, 0.0, 25.269]], "sites_fractional": [["W", 0.1404, 0.6324, 0.0504], ["S", 0.8081, 0.2994, 0.9875], ["S", 0.8053, 0.2977, 0.1102], ["W", 0.3084, 0.9658, 0.0504], ["S", 0.9744, 0.6337, 0.9883], ["S", 0.9723, 0.6307, 0.1121], ["W", 0.1409, 0.1334, 0.0505], ["S", 0.8084, 0.7994, 0.9892], ["S", 0.8064, 0.7985, 0.1123], ["W", 0.3076, 0.4663, 0.0499], ["S", 0.9742, 0.1323, 0.9887], ["S", 0.9742, 0.1335, 0.1123], ["W", 0.4737, 0.7987, 0.0502], ["S", 0.1407, 0.4664, 0.9882], ["S", 0.1402, 0.4656, 0.1119], ["W", 0.4729, 0.2982, 0.0489], ["S", 0.1411, 0.9653, 0.9898], ["S", 0.141, 0.9664, 0.1123], ["W", 0.64, 0.6322, 0.05], ["S", 0.3056, 0.2988, 0.9878], ["S", 0.3083, 0.3001, 0.1118], ["W", 0.8084, 0.9661, 0.0505], ["S", 0.4746, 0.6334, 0.988], ["S", 0.4742, 0.6328, 0.112], ["W", 0.6395, 0.132, 0.0492], ["S", 0.3073, 0.7989, 0.9886], ["S", 0.3077, 0.7992, 0.1122], ["W", 0.8066, 0.4655, 0.0494], ["S", 0.4729, 0.131, 0.9874], ["S", 0.4749, 0.1339, 0.1115], ["W", 0.9736, 0.7983, 0.051], ["S", 0.6409, 0.467, 0.9873], ["S", 0.6382, 0.4636, 0.1102], ["W", 0.9742, 0.2993, 0.05], ["S", 0.6422, 0.9652, 0.9888], ["S", 0.6406, 0.9665, 0.1116], ["O", 0.4468, 0.8745, 0.4741], ["Be", 0.0439, 0.7412, 0.7553], ["Be", 0.7898, 0.0061, 0.461], ["O", 0.0605, 0.0089, 0.5669], ["O", 0.2212, 0.5715, 0.6703], ["O", 0.9471, 0.3596, 0.4209], ["Be", 0.8954, 0.6082, 0.834], ["Be", 0.8547, 0.2036, 0.4249], ["O", 0.7585, 0.1396, 0.5752], ["O", 0.1083, 0.0243, 0.4702], ["O", 0.1537, 0.8535, 0.4163], ["O", 0.461, 0.0126, 0.5641], ["Be", 0.7384, 0.9181, 0.3804], ["Be", 0.7516, 0.9934, 0.5595], ["Be", 0.5039, 0.1121, 0.6913], ["O", 0.6186, 0.6291, 0.5766], ["Be", 0.5184, 0.4378, 0.7115], ["Be", 0.3038, 0.2612, 0.4918], ["O", 0.9796, 0.0449, 0.6656], ["O", 0.8702, 0.0751, 0.4051], ["Be", 0.5023, 0.9201, 0.3539], ["Be", 0.5227, 0.5316, 0.4537], ["Be", 0.7298, 0.6588, 0.3736], ["O", 0.7728, 0.8961, 0.6031], ["Be", 0.532, 0.502, 0.3073], ["Be", 0.6122, 0.7705, 0.5864], ["O", 0.8189, 0.3388, 0.759], ["O", 0.5669, 0.2087, 0.6424], ["Be", 0.748, 0.4023, 0.5444], ["O", 0.9315, 0.493, 0.85], ["O", 0.3877, 0.3938, 0.3441], ["Be", 0.8152, 0.4735, 0.2216], ["O", 0.186, 0.8759, 0.5479], ["O", 0.5188, 0.0344, 0.39], ["O", 0.188, 0.2991, 0.2643], ["O", 0.3991, 0.2851, 0.7341], ["Si", 0.7489, 0.6021, 0.57], ["O", 0.6219, 0.2453, 0.5395], ["Si", 0.0371, 0.6951, 0.4014], ["O", 0.3948, 0.9173, 0.7869], ["Be", 0.9762, 0.4349, 0.3639], ["Be", 0.6071, 0.43, 0.2265], ["O", 0.9287, 0.7072, 0.36], ["O", 0.5509, 0.2928, 0.3852], ["Be", 0.5745, 0.9891, 0.4406], ["O", 0.8672, 0.3798, 0.5186], ["O", 0.8672, 0.1168, 0.7441], ["Be", 0.7829, 0.5745, 0.4603], ["O", 0.3136, 0.8222, 0.6323], ["Be", 0.2575, 0.3954, 0.3759], ["Si", 0.7877, 0.1997, 0.7222], ["Be", 0.5276, 0.7676, 0.3187], ["Be", 0.9565, 0.4626, 0.7892], ["O", 0.4897, 0.863, 0.8795], ["O", 0.73, 0.8479, 0.707], ["O", 0.9058, 0.3918, 0.2156], ["Be", 0.5781, 0.73, 0.7177], ["Be", 0.995, 0.1129, 0.3618], ["O", 0.3132, 0.1226, 0.3968], ["O", 0.3369, 0.1564, 0.5214], ["Be", 0.2734, 0.2725, 0.7641], ["O", 0.7136, 0.111, 0.2451], ["Be", 0.7841, 0.9474, 0.7591], ["Be", 0.4146, 0.3056, 0.3937], ["Be", 0.2163, 0.8688, 0.6718], ["O", 0.2744, 0.401, 0.788], ["O", 0.9217, 0.1174, 0.3049], ["Be", 0.7693, 0.0576, 0.2932], ["O", 0.999, 0.9811, 0.8863], ["Si", 0.5757, 0.8048, 0.8436], ["Si", 0.1783, 0.3838, 0.5505], ["O", 0.6494, 0.8843, 0.4335], ["O", 0.1548, 0.2496, 0.514], ["O", 0.0447, 0.9906, 0.3653], ["O", 0.7465, 0.5777, 0.2122], ["O", 0.8488, 0.265, 0.6651], ["O", 0.9354, 0.5947, 0.4498], ["O", 0.9304, 0.5882, 0.268], ["Si", 0.3685, 0.7204, 0.6574], ["Be", 0.2652, 0.6413, 0.3725], ["Be", 0.3364, 0.3425, 0.284], ["O", 0.6334, 0.9034, 0.7898], ["Be", 0.1013, 0.0364, 0.6344], ["O", 0.1141, 0.3179, 0.7027], ["O", 0.8942, 0.9156, 0.7938], ["O", 0.0328, 0.4092, 0.3089], ["Be", 0.0596, 0.2791, 0.3065], ["O", 0.1012, 0.8853, 0.6435], ["O", 0.6134, 0.0847, 0.7228], ["O", 0.9257, 0.83, 0.2713], ["O", 0.2059, 0.5069, 0.5108], ["Be", 0.8713, 0.6836, 0.2447], ["Be", 0.1582, 0.6084, 0.7206], ["Be", 0.1901, 0.0107, 0.525], ["O", 0.1217, 0.2645, 0.3632], ["Be", 0.6098, 0.1523, 0.5932], ["O", 0.6685, 0.4423, 0.7074], ["O", 0.4673, 0.684, 0.6211], ["O", 0.8917, 0.7545, 0.5673], ["O", 0.3996, 0.3699, 0.4494], ["Be", 0.9806, 0.4676, 0.2663], ["O", 0.0564, 0.3433, 0.5976], ["O", 0.2799, 0.5301, 0.4034], ["O", 0.7755, 0.8107, 0.359], ["O", 0.4918, 0.4217, 0.6439], ["Be", 0.2696, 0.9179, 0.7584], ["O", 0.4709, 0.6457, 0.8304], ["O", 0.1202, 0.8864, 0.782], ["Be", 0.6798, 0.3996, 0.3584], ["Be", 0.0277, 0.1523, 0.7128], ["Be", 0.8894, 0.249, 0.6104], ["Be", 0.1292, 0.4049, 0.655], ["O", 0.8299, 0.4323, 0.3519], ["Be", 0.8282, 0.9271, 0.6618], ["O", 0.6638, 0.3278, 0.2271], ["O", 0.7185, 0.8363, 0.875], ["O", 0.8661, 0.7078, 0.8619], ["Be", 0.759, 0.2647, 0.2257], ["Be", 0.4635, 0.1468, 0.5355], ["Be", 0.8531, 0.5664, 0.3231], ["O", 0.1107, 0.6155, 0.3753], ["Be", 0.7845, 0.4592, 0.7407], ["Be", 0.4209, 0.5396, 0.786], ["O", 0.9112, 0.5965, 0.7709], ["O", 0.8676, 0.0021, 0.5142], ["O", 0.2515, 0.1656, 0.6454], ["Be", 0.6259, 0.3808, 0.6491], ["Be", 0.7528, 0.2187, 0.5185], ["Be", 0.4738, 0.5354, 0.6086], ["O", 0.4755, 0.4071, 0.2544], ["O", 0.7474, 0.4756, 0.6042], ["Si", 0.1532, 0.0014, 0.4112], ["O", 0.4717, 0.6274, 0.4761], ["O", 0.7272, 0.5187, 0.5144], ["Be", 0.5358, 0.788, 0.4771], ["O", 0.1623, 0.7491, 0.7188], ["O", 0.397, 0.7635, 0.3438], ["O", 0.5395, 0.6524, 0.2905], ["Be", 0.0394, 0.0851, 0.5132], ["O", 0.683, 0.5344, 0.3293], ["O", 0.5978, 0.8647, 0.5411], ["Be", 0.892, 0.9038, 0.5629], ["O", 0.139, 0.1259, 0.7513], ["Be", 0.3413, 0.3112, 0.6259], ["Be", 0.0561, 0.9825, 0.7777], ["Be", 0.4633, 0.1352, 0.3909], ["Si", 0.8669, 0.8529, 0.8547], ["Be", 0.2992, 0.149, 0.7019], ["O", 0.4619, 0.7893, 0.7105], ["O", 0.6757, 0.5914, 0.4284], ["Be", 0.9363, 0.447, 0.4663], ["Be", 0.1599, 0.4035, 0.7552], ["Be", 0.4951, 0.9175, 0.5289], ["Be", 0.0588, 0.846, 0.585], ["Be", 0.526, 0.9275, 0.7533], ["O", 0.5113, 0.574, 0.7341], ["Be", 0.9251, 0.8485, 0.3377], ["O", 0.3145, 0.414, 0.5882], ["O", 0.3352, 0.019, 0.7057], ["O", 0.7289, 0.1235, 0.4676], ["O", 0.1013, 0.5038, 0.7653], ["Be", 0.3114, 0.5514, 0.4641], ["O", 0.6416, 0.9331, 0.3258], ["Be", 0.3083, 0.8982, 0.5811], ["H", 0.6124, 0.6866, 0.2639], ["H", 0.1767, 0.3046, 0.227], ["H", 0.6134, 0.055, 0.2413], ["H", 0.9229, 0.9071, 0.2545], ["H", 0.3967, 0.8969, 0.824], ["H", 0.547, 0.941, 0.9025], ["H", 0.0512, 0.956, 0.9102], ["H", 0.9463, 0.4634, 0.8838]]}, "structure_after_r2scan": {"lattice_angstrom": [[10.97, 0.0, 0.0], [-5.485, 9.5, 0.0], [0.0, 0.0, 25.269]], "sites_fractional": [["W", 0.0949, 0.5741, 0.0549], ["S", 0.761, 0.2406, 0.993], ["S", 0.7597, 0.2396, 0.1164], ["W", 0.2618, 0.9071, 0.0554], ["S", 0.9276, 0.574, 0.9928], ["S", 0.9285, 0.5746, 0.1164], ["W", 0.0941, 0.0747, 0.0551], ["S", 0.762, 0.7422, 0.9927], ["S", 0.7608, 0.742, 0.1168], ["W", 0.2616, 0.4078, 0.0544], ["S", 0.9278, 0.0752, 0.9931], ["S", 0.9282, 0.0748, 0.1177], ["W", 0.4276, 0.7405, 0.055], ["S", 0.094, 0.4073, 0.9927], ["S", 0.0959, 0.4078, 0.117], ["W", 0.4268, 0.2401, 0.0544], ["S", 0.0955, 0.9072, 0.994], ["S", 0.0941, 0.9073, 0.1173], ["W", 0.5945, 0.5752, 0.0545], ["S", 0.2601, 0.2401, 0.9924], ["S", 0.2613, 0.2414, 0.1169], ["W", 0.7622, 0.9086, 0.0551], ["S", 0.4281, 0.5751, 0.9923], ["S", 0.4278, 0.5739, 0.117], ["W", 0.5936, 0.0737, 0.055], ["S", 0.2615, 0.7409, 0.9929], ["S", 0.2613, 0.7402, 0.1174], ["W", 0.7605, 0.4075, 0.0549], ["S", 0.4271, 0.073, 0.9926], ["S", 0.4278, 0.0748, 0.1173], ["W", 0.927, 0.7406, 0.055], ["S", 0.5942, 0.4077, 0.9925], ["S", 0.592, 0.4072, 0.116], ["W", 0.9281, 0.241, 0.0553], ["S", 0.5954, 0.9076, 0.9936], ["S", 0.5943, 0.9074, 0.1173], ["O", 0.4557, 0.8859, 0.4736], ["Be", 0.0537, 0.7577, 0.7541], ["Be", 0.7983, 0.0172, 0.46], ["O", 0.0706, 0.0233, 0.5662], ["O", 0.232, 0.5865, 0.67], ["O", 0.9583, 0.3712, 0.4202], ["Be", 0.9013, 0.6208, 0.8323], ["Be", 0.865, 0.2151, 0.4239], ["O", 0.769, 0.1537, 0.5743], ["O", 0.1186, 0.0386, 0.4689], ["O", 0.1624, 0.8651, 0.4156], ["O", 0.471, 0.026, 0.5631], ["Be", 0.7475, 0.9282, 0.3792], ["Be", 0.7616, 0.0074, 0.5586], ["Be", 0.5169, 0.1253, 0.69], ["O", 0.63, 0.644, 0.5755], ["Be", 0.5297, 0.4535, 0.7107], ["Be", 0.3123, 0.2738, 0.4907], ["O", 0.9918, 0.0599, 0.666], ["O", 0.8795, 0.0859, 0.4043], ["Be", 0.5112, 0.9292, 0.3521], ["Be", 0.5318, 0.5431, 0.4523], ["Be", 0.7368, 0.668, 0.3716], ["O", 0.7843, 0.9119, 0.6029], ["Be", 0.5411, 0.5104, 0.3052], ["Be", 0.6238, 0.7854, 0.5861], ["O", 0.8299, 0.354, 0.7582], ["O", 0.5772, 0.2226, 0.6414], ["Be", 0.7582, 0.4162, 0.5428], ["O", 0.9387, 0.5068, 0.8487], ["O", 0.3976, 0.4049, 0.3432], ["Be", 0.82, 0.4747, 0.221], ["O", 0.1958, 0.8889, 0.5465], ["O", 0.5262, 0.0427, 0.3885], ["O", 0.1959, 0.3062, 0.2636], ["O", 0.4093, 0.2997, 0.733], ["Si", 0.7603, 0.6168, 0.5689], ["O", 0.6314, 0.2591, 0.5381], ["Si", 0.0474, 0.707, 0.3999], ["O", 0.4054, 0.9349, 0.7863], ["Be", 0.9857, 0.4448, 0.3628], ["Be", 0.6115, 0.4302, 0.225], ["O", 0.9397, 0.7178, 0.3578], ["O", 0.5605, 0.3027, 0.3837], ["Be", 0.5825, 0.0001, 0.4395], ["O", 0.8772, 0.393, 0.5174], ["O", 0.8777, 0.132, 0.744], ["Be", 0.7927, 0.5869, 0.4585], ["O", 0.325, 0.8365, 0.6314], ["Be", 0.2672, 0.4057, 0.3755], ["Si", 0.7993, 0.2149, 0.7216], ["Be", 0.5356, 0.7762, 0.3164], ["Be", 0.9673, 0.4774, 0.7885], ["O", 0.4976, 0.8784, 0.8788], ["O", 0.7407, 0.8639, 0.7069], ["O", 0.9115, 0.3942, 0.2146], ["Be", 0.5891, 0.7453, 0.7175], ["Be", 0.0042, 0.1229, 0.361], ["O", 0.3222, 0.1332, 0.3952], ["O", 0.3465, 0.1703, 0.5208], ["Be", 0.2831, 0.2871, 0.7631], ["O", 0.7212, 0.1125, 0.2426], ["Be", 0.7944, 0.963, 0.7592], ["Be", 0.4245, 0.3164, 0.3924], ["Be", 0.2271, 0.8828, 0.6709], ["O", 0.288, 0.418, 0.7871], ["O", 0.9307, 0.1273, 0.3043], ["Be", 0.7786, 0.0649, 0.2915], ["O", 0.01, 0.9872, 0.887], ["Si", 0.5867, 0.8215, 0.8437], ["Si", 0.1881, 0.398, 0.5495], ["O", 0.658, 0.8953, 0.4323], ["O", 0.163, 0.2634, 0.5127], ["O", 0.0528, 0.9998, 0.3639], ["O", 0.7518, 0.578, 0.2108], ["O", 0.8597, 0.2795, 0.6644], ["O", 0.9447, 0.6062, 0.4481], ["O", 0.9384, 0.5939, 0.2663], ["Si", 0.3797, 0.7351, 0.6571], ["Be", 0.2738, 0.6511, 0.3706], ["Be", 0.344, 0.3498, 0.2835], ["O", 0.644, 0.9199, 0.79], ["Be", 0.1124, 0.051, 0.6344], ["O", 0.1253, 0.3333, 0.7025], ["O", 0.9022, 0.9299, 0.7945], ["O", 0.0432, 0.4191, 0.308], ["Be", 0.0694, 0.2885, 0.3057], ["O", 0.1135, 0.9006, 0.6424], ["O", 0.625, 0.0993, 0.7222], ["O", 0.931, 0.8347, 0.2691], ["O", 0.2148, 0.5218, 0.51], ["Be", 0.8773, 0.6872, 0.2428], ["Be", 0.1688, 0.6239, 0.7203], ["Be", 0.2002, 0.0242, 0.524], ["O", 0.1321, 0.274, 0.3628], ["Be", 0.62, 0.1667, 0.592], ["O", 0.679, 0.4558, 0.7062], ["O", 0.4794, 0.6984, 0.6212], ["O", 0.9029, 0.7692, 0.5665], ["O", 0.4083, 0.3814, 0.448], ["Be", 0.9887, 0.4734, 0.2647], ["O", 0.0678, 0.3578, 0.5971], ["O", 0.2886, 0.541, 0.4025], ["O", 0.7845, 0.8204, 0.3577], ["O", 0.5026, 0.4371, 0.6428], ["Be", 0.2805, 0.9361, 0.7579], ["O", 0.4828, 0.6621, 0.8303], ["O", 0.1305, 0.903, 0.7809], ["Be", 0.6893, 0.4093, 0.3566], ["Be", 0.0387, 0.1678, 0.7137], ["Be", 0.9003, 0.263, 0.6097], ["Be", 0.1396, 0.4197, 0.6548], ["O", 0.8394, 0.4421, 0.3509], ["Be", 0.8397, 0.9434, 0.6617], ["O", 0.6691, 0.3287, 0.2277], ["O", 0.7288, 0.8545, 0.876], ["O", 0.8677, 0.7168, 0.8607], ["Be", 0.7643, 0.2653, 0.2232], ["Be", 0.4729, 0.1599, 0.5343], ["Be", 0.8644, 0.576, 0.3219], ["O", 0.1206, 0.6274, 0.3737], ["Be", 0.7958, 0.4742, 0.7396], ["Be", 0.4337, 0.5558, 0.7857], ["O", 0.9211, 0.6124, 0.7694], ["O", 0.8768, 0.0145, 0.513], ["O", 0.2638, 0.1812, 0.6441], ["Be", 0.6373, 0.3951, 0.6479], ["Be", 0.7628, 0.232, 0.517], ["Be", 0.4851, 0.5503, 0.6073], ["O", 0.4822, 0.411, 0.2536], ["O", 0.7579, 0.4895, 0.6029], ["Si", 0.1622, 0.0129, 0.41], ["O", 0.4809, 0.6391, 0.4752], ["O", 0.7383, 0.534, 0.5131], ["Be", 0.5446, 0.7995, 0.4759], ["O", 0.1724, 0.7644, 0.718], ["O", 0.4057, 0.7724, 0.3418], ["O", 0.5483, 0.6609, 0.2882], ["Be", 0.0486, 0.0984, 0.5118], ["O", 0.6928, 0.5443, 0.3275], ["O", 0.608, 0.8782, 0.5406], ["Be", 0.9026, 0.918, 0.5625], ["O", 0.1441, 0.144, 0.7545], ["Be", 0.353, 0.3266, 0.6239], ["Be", 0.0653, 0.999, 0.779], ["Be", 0.4719, 0.145, 0.3892], ["Si", 0.874, 0.8649, 0.8549], ["Be", 0.3202, 0.1673, 0.6986], ["O", 0.4721, 0.8039, 0.7104], ["O", 0.684, 0.6017, 0.4265], ["Be", 0.9475, 0.46, 0.4651], ["Be", 0.1717, 0.4193, 0.7549], ["Be", 0.5044, 0.9296, 0.5284], ["Be", 0.07, 0.8608, 0.584], ["Be", 0.5365, 0.9431, 0.7531], ["O", 0.5248, 0.5898, 0.734], ["Be", 0.934, 0.858, 0.3357], ["O", 0.3266, 0.429, 0.5858], ["O", 0.3479, 0.0345, 0.7044], ["O", 0.7377, 0.1358, 0.4664], ["O", 0.1126, 0.5193, 0.7651], ["Be", 0.3201, 0.5639, 0.4631], ["O", 0.6506, 0.9416, 0.3247], ["Be", 0.318, 0.9109, 0.5799], ["H", 0.6203, 0.6959, 0.2612], ["H", 0.1831, 0.3095, 0.2261], ["H", 0.6208, 0.0541, 0.2387], ["H", 0.9305, 0.9112, 0.2506], ["H", 0.4035, 0.9082, 0.823], ["H", 0.5543, 0.9691, 0.8949], ["H", 0.0593, 0.9547, 0.9092], ["H", 0.9563, 0.4802, 0.8826]]}, "definitions": "The barrier for holes is the channel's valence edge less the insulator's, and that for electrons is the insulator's conduction edge less the channel's. By our own rule, the glass's valence edge passes over one filled level for every 20 anions, which in oxides usually puts it 0.2 to 0.7 eV under the highest, and with nitrogen can put it further. Its conduction edge passes over up to as many empty levels that are spread over fewer than ten atoms.", "run_times": ["r²SCAN and HSE06 on the channel in our DFT code, 2 runs (3 to 12 atoms): 22 to 28 s each on 16 vCPUs (AMD EPYC, Intel Xeon).", "melt, quench and vibrations of the glass with PET-MAD, 6 runs (145 atoms): 2,583 to 5,007 s each on 4 vCPUs (AMD EPYC).", "r²SCAN relaxation of the glass in our DFT code, 6 runs (145 atoms): 66 to 202 s each on 16 vCPUs (AMD EPYC).", "levels of the glass in our DFT code, once with HSE06 and twice with dielectric-dependent PBE0, 6 runs (145 atoms): 202 to 421 s each on 16 vCPUs (AMD EPYC, Intel Xeon).", "melt and quench of the film with PET-MAD, 16 runs (172 atoms): 2,074 to 4,682 s each on 4 vCPUs (AMD EPYC).", "relaxation of the sheet on the film with PET-MAD and D3, 16 runs (208 atoms): 339 to 946 s each on 4 vCPUs (AMD EPYC).", "r²SCAN+rVV10 relaxation of the stack in our DFT code, 16 runs (208 atoms): 47 to 109 s each on 16 vCPUs (AMD EPYC, Intel Xeon)."]}